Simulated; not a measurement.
{"formula": "Sr2Zn15Ga2", "space_group": "R-3m", "property": "relaxed structure and formation energy", "method": {"name": "r²SCAN", "program": "dft", "known_error": "On alloys and other crystals with few anions or none in our tests, it missed measured formation enthalpies by 0.05 eV per atom and volumes by 1.5% on average. Its competing phases and elements may have used any of our builds. Put on one zero, their energies agreed within 0.13 meV per atom in nine of ten, but about one magnetic run in fifty ended in another state."}, "notes": ["A learned potential took the relaxation's first steps, and DFT finished it. No distortion of lower symmetry was looked for, except any that an order of spins or orbitals brings, so the crystal may be unstable against one.", "The hull is built from a list of measured and predicted phases of these elements, in the same method. Most of those were relaxed by a learned potential and then loosely by DFT, which in a few left the potential's cell as it was.", "The states at the Fermi level are averaged over about 0.1 eV.", "A label such as Zn1 counts that element's sites, in the structure's order.", "The formation energy is relative to fcc Sr (ferromagnetic in r²SCAN, unlike the real metal; the moments lower that metal by about 8 meV per Sr atom), hcp Zn and α-Ga.", "Our list of phases has no other structure of this formula, so none was compared."], "values": {"formation_energy_eV_per_atom": -0.204, "energy_above_hull_meV_per_atom": 67, "cohesive_energy_eV_per_atom": 1.85, "band_gap_eV": 0.0, "states_at_fermi_level_per_eV_per_atom": 0.18, "unenhanced_sommerfeld_coefficient_mJ_per_K2_per_mol_of_atoms": 0.43, "density_g_per_cm3": 6.8, "volume_Å3_per_atom": 16.65, "magnetic_order": "none", "dimensions_of_bonding": 3, "is_polar": false, "nearest_neighbours_Å": {"Ga–Ga": 2.57, "Zn–Zn": 2.59, "Sr–Ga": 3.15}, "neighbours": {"Sr": "1 Ga at 3.15 Å and 18 Zn at 3.23 to 3.46 Å", "Zn1": "8 Zn (4 at 2.59 and 4 at 2.66 Å), 2 Ga at 2.79 Å and 2 Sr at 3.46 Å [icosahedron]", "Zn2": "8 Zn at 2.59 to 2.79 Å, 2 Ga at 2.99 Å and 2 Sr at 3.23 Å [distorted icosahedron]", "Zn3": "8 Zn at 2.60 to 2.79 Å, 1 Ga at 2.87 Å and 3 Sr (1 at 3.29, 1 at 3.42 and 1 at 3.43 Å) [distorted icosahedron]", "Ga": "1 Ga at 2.57 Å, 12 Zn (3 at 2.79, 3 at 2.87 and 6 at 2.99 Å) and 1 Sr at 3.15 Å"}, "lowest_mixture_of_other_formulas": [{"formula": "Sr4Zn51", "space_group": "R-3", "share_of_atoms": 0.744, "formation_energy_eV_per_atom": -0.219, "structure_is_from": "the Materials Project"}, {"formula": "SrZn2Ga2", "space_group": "I4/mmm", "share_of_atoms": 0.246, "formation_energy_eV_per_atom": -0.419, "structure_is_by_analogy": true}, {"formula": "Sr2ZnGa7", "space_group": "P-4m2", "share_of_atoms": 0.01, "formation_energy_eV_per_atom": -0.468, "structure_is_from": "Alexandria"}], "energy_above_that_mixture_meV_per_atom": 67}, "structure": {"cell": {"a": 9.132, "c": 13.144}, "sites": [["Sr", "6c", 0, 0, 0.3376], ["Zn", "9d", 0.5, 0, 0.5], ["Zn", "18f", 0.2962, 0, 0], ["Zn", "18h", 0.1639, 0.8361, 0.4911], ["Ga", "6c", 0, 0, 0.0977]], "relaxed_in": "r²SCAN", "before_relaxation": {"source": "a calculated one from the Alexandria database", "space_group": "R-3m", "cell": {"a": 9.269, "c": 13.328}, "sites": [["Sr", "6c", 0, 0, 0.3364], ["Zn", "9d", 0.5, 0, 0.5], ["Zn", "18f", 0.2993, 0, 0], ["Zn", "18h", 0.1616, 0.8384, 0.4897], ["Ga", "6c", 0, 0, 0.0976]]}}, "notes_on_the_results": {"notes": ["No lower state came from starting with parallel spins.", "Its electrons could fill whole bands, but these overlap the next by at least 0.78 eV."]}, "run_times": {"relaxation_and_ground_state": ["The learned potential PET-MAD, first guess at the structure, which DFT may not use (19 atoms): 12 s on 4 vCPUs (AMD EPYC).", "r²SCAN single point, 2 runs (19 atoms): 20 s (108 k-points, light settings) and 26 s (32 k-points, spin-polarised) on 4 vCPUs (Intel Xeon).", "r²SCAN single point, 3 runs (19 atoms): from 9 s (108 k-points, spin-polarised, light settings) to 29 s (400 k-points) on 16 vCPUs (Intel Xeon), summing to 54 s.", "r²SCAN relaxation, 2 runs (19 atoms): 25 s (112 k-points, 5 steps) and 42 s (400 k-points, 4 steps) on 16 vCPUs (Intel Xeon).", "r²SCAN single point with band energies (19 atoms, 175 k-points, bands at 95 k-points): 24 s on 16 vCPUs (Intel Xeon).", "Together these used 43 vCPU-minutes."]}}